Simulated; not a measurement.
{"formula": "Sr2Bi2Ti2OF2", "space_group": "I4/mmm", "property": "a calculation that gave no result", "of": {"calculation": "magnetocrystalline anisotropy", "settings": {"functional": "r2SCAN", "self-consistent": false}}, "method": {"name": "magnetocrystalline anisotropy, for the crystal as relaxed in r²SCAN", "program": "dft"}, "notes": ["The remaining notes are on the crystal's structure and ground state.", "Without a U, r²SCAN can turn an insulating oxide or halide with moments into a metal.", "r²SCAN can give a metal moments that are too large, or that the real one lacks, and can choose the wrong order."], "caution": "The crystal's structure or ground state is in some doubt; see the notes after the results.", "structure": {"cell": {"a": 4.135, "c": 21.482}, "sites": [["Sr", "4e", 0, 0, 0.1856], ["Bi", "4e", 0, 0, 0.4022], ["Ti", "4c", 0, 0.5, 0], ["O", "2a", 0, 0, 0], ["F", "4d", 0, 0.5, 0.25]], "relaxed_in": "r²SCAN", "starting_structure": "a calculated one from the Materials Project"}, "ground_state": {"method": "r²SCAN", "program": "dft", "energy_above_hull_meV_per_atom": 0, "magnetic_order": "antiferromagnetic"}, "notes_on_the_results": {"notes": ["The anisotropy is not settled, since the spins' response to spin–orbit coupling could not be solved.", "The remaining notes are on the crystal's structure and ground state.", "In its magnetic order, a distortion strains the crystal by up to 0.8% and shifts atoms by up to 0.06 Å, which is averaged out in the structure that is given.", "Spin–orbit coupling takes the ground state's density of states at the Fermi level from 0.06 to 0.00 per eV per atom."]}, "run_times": {"this_calculation": ["r²SCAN single point with force-theorem magnetic anisotropy, stopped by an error (18 atoms, 135 k-points, spin-polarised): 3.1 min on 16 vCPUs (AMD EPYC)."]}}